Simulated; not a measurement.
{"formula": "Ti3WCo2", "space_group": "P4/mmm", "property": "magnetic ground state among collinear orders", "method": {"name": "r²SCAN", "program": "dft", "known_error": "On metals of V to Ni other than oxides and halides in our tests, it told rightly whether a magnet has a net moment or is an antiferromagnet in 82 of 96, made strong magnets' net moments 14% too large on average, and gave moments to 13 of 22 that have no magnetic order. Its competing phases and elements may have used any of our builds. Put on one zero, their energies agreed within 0.13 meV per atom in nine of ten, but about one magnetic run in fifty ended in another state."}, "notes": ["The moments are spins alone, and a site's is that within a sphere whose radius is about 0.4 of its atom's shortest bond.", "A label such as Ti1 counts that element's sites, in the structure's order.", "The values with spin–orbit coupling rest on a further run, with no atom moved and the spins started along c. All the others leave it out.", "The polarisation is averaged over about 0.1 eV.", "Moments that are too large can reverse the polarisation's sign, as they do in iron.", "r²SCAN puts the magnetic metals Cr, Fe and Co too low in energy beside many of their compounds, so one that has been made can seem unstable, most of all where that element is among its competing phases.", "In our tests r²SCAN made most magnetic metals' net moments too large, a few by over half. A weak moment can be several times too large, and even a large one may not be real."], "caution": "Some of these results are doubtful; see the notes after them.", "structure": {"cell": {"a": 3.045, "c": 9.224}, "sites": [["Ti", "1a", 0, 0, 0], ["Ti", "2g", 0, 0, 0.3232], ["W", "1d", 0.5, 0.5, 0.5], ["Co", "2h", 0.5, 0.5, 0.1573]], "relaxed_in": "r²SCAN", "starting_structure": "a calculated one from the Alexandria database"}, "values": {"magnetic_order": "ferromagnetic", "kind_of_order_is_decided_in_this_method": false, "net_moment_μB_per_formula_unit": 1.26, "magnetisation_T": 0.17, "site_moments_μB": {"Ti1": -0.4, "Ti2": -0.19, "Co": 1.34}, "spin_polarisation_at_fermi_level_percent": 27, "with_spin_orbit": {"sizes_of_spin_moments_μB": {"Ti": {"from": 0.19, "to": 0.39}, "Co": 1.35}, "net_spin_moment_μB_per_formula_unit": 1.36}, "without_it_on_the_same_k_points": {"sizes_of_spin_moments_μB": {"Ti": {"from": 0.19, "to": 0.39}, "Co": 1.36}, "net_spin_moment_μB_per_formula_unit": 1.37}, "list_of_orders": [{"order": "parallel spins", "energy_meV_per_magnetic_atom": 0}, {"order": "spins opposed in none of the Co–Co pairs at 2.91 Å, none at 3.04 Å and all at 6.33 Å", "energy_meV_per_magnetic_atom": 7.2}, {"order": "spins opposed in all of the Co–Co pairs at 2.91 Å, none at 3.04 Å and none at 6.33 Å", "energy_meV_per_magnetic_atom": 25}, {"order": "spins opposed in all of the Co–Co pairs at 2.91 Å, none at 3.04 Å and all at 6.33 Å", "energy_meV_per_magnetic_atom": 33}]}, "ground_state": {"method": "r²SCAN", "program": "dft", "energy_above_hull_meV_per_atom": 63}, "notes_on_the_results": {"notes": ["By their coarse meshes of k-points, the list's energies can be several meV off.", "The magnetic order is undecided, since the lowest states are too close to rank with confidence. One of them has opposed spins and no net moment, and the values are for another. The opposed moments on Ti are too small to count in the order's name, and over 0.5 μB they would make it ferrimagnetic.", "This is the lowest state found from 15 collinear starts. The list's distances and energies, per Co, are from rougher runs with fewer k-points, on the structure relaxed from parallel spins. With the two compared states relaxed and with the full k-points, the best other state lies 2.6 meV per Co higher. The list leaves out further states, from +62 up."]}}